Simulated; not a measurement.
{"formula": "Li2MoF6", "space_group": "P4_2/mnm", "property": "a calculation that gave no result", "of": {"calculation": "magnetocrystalline anisotropy", "settings": {"functional": "r2SCAN", "self-consistent": true}}, "method": {"name": "magnetocrystalline anisotropy, for the crystal as relaxed in r²SCAN+U (U = 2.7 eV on Mo)", "program": "dft"}, "notes": ["The remaining notes are on the crystal's structure and ground state.", "The gap in r²SCAN+U may be too narrow, but a U on Mo or W can also open a gap in a crystal that is really a metal.", "r²SCAN+U can choose the wrong magnetic order, or give one to a crystal that really has none."], "caution": "The crystal's structure or ground state is in some doubt; see the notes after the results.", "structure": {"cell": {"a": 4.644, "c": 9.221}, "sites": [["Li", "4e", 0, 0, 0.3356], ["Mo", "2a", 0, 0, 0], ["F", "4f", 0.2971, 0.2971, 0], ["F", "8j", 0.3051, 0.3051, 0.3367]], "relaxed_in": "r²SCAN+U (U = 2.7 eV on Mo)", "starting_structure": "a measured one from the Crystallography Open Database"}, "ground_state": {"method": "r²SCAN+U", "program": "dft", "energy_above_hull_meV_per_atom": 0, "magnetic_order": "ferromagnetic", "kind_of_order_is_decided_in_this_method": false}, "notes_on_the_results": {"notes": ["The anisotropy is not settled, since letting the spins cant changes it by more than their canting explains, as where the runs fill the orbitals in different ways. The finest k-mesh has 64 points, with a smearing of 0.05 eV.", "The remaining notes are on the crystal's structure and ground state.", "The magnetic order is undecided, since the lowest states are too close to rank with confidence.", "The gap depends on the order: in r²SCAN+U and on the same k-points, another state, with opposed spins and no net moment, has a gap that is 0.08 eV wider."]}, "run_times": {"this_calculation": ["r²SCAN single point with force-theorem magnetic anisotropy, stopped by an error (18 atoms, 75 k-points, spin-polarised): 18 s on 16 vCPUs (AMD EPYC).", "r²SCAN single point, 2 runs (18 atoms, spin-polarised): 17 s (75 k-points) and 26 s (64 k-points) on 4 vCPUs (AMD EPYC).", "pymatgen, Ewald sums of magnetic dipoles: 1 s on 4 vCPUs (AMD EPYC).", "r²SCAN+SOC single point, 4 runs (18 atoms, 64 k-points): 29 s to 1.9 min each on 16 vCPUs (AMD EPYC), summing to 4.5 min.", "Together these used 80 vCPU-minutes."]}}